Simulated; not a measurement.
{"formula": "CuGeO3", "space_group": "Pmma", "property": "refractive index and optical absorption", "method": {"name": "r²SCAN+rVV10 by independent particles, moved to HSE06's gap, without excitons, local fields, phonons or spin–orbit coupling", "program": "our DFT code", "known_error": "We have no test on magnets, and in our tests on 54 other crystals with direct gaps over 1.2 eV, it missed the refractive index measured below the gap by 3% on average."}, "notes": ["In a magnet one shift for all transitions is crude, and those within an ion's own shell, which colour many such crystals, are missing.", "The onsets share the error of HSE06's gap. In our tests on nine magnetic oxides of copper, HSE06's gap was always wider than the measured one, by 1.4 eV on average.", "The remaining notes are on the crystal's structure and ground state.", "Without a U, the gap in r²SCAN+rVV10 of a compound with moments on an open d shell can be several times too narrow.", "r²SCAN+rVV10 can choose the wrong magnetic order, or give one to a crystal that really has none."], "values": {"refractive_index_at_long_wavelengths": 1.89, "electronic_permittivity": 3.57, "refractive_index_at_589_nm": 1.94, "refractive_index_at_589_nm_by_polarisation": {"along a": 1.86, "along b": 2.04, "along c": 1.91}, "birefringence_at_long_wavelengths": 0.156, "birefringence_at_589_nm": 0.182, "abbe_number": 24, "onset_of_direct_absorption_at_1_per_μm_eV": 3.91, "onset_above_band_gap_eV": 0.03, "onset_of_direct_absorption_at_10_per_μm_eV": 3.94, "direct_absorption_at_589_nm_per_μm": 0, "efficiency_of_an_ideal_solar_cell_0.5_μm_thick_by_direct_absorption_percent": 0.1}, "measured": ["The measured optical gap is about 3.5 eV, at an unstated temperature, from the absorption edge, taken here to be of the form with space group Pmma (quoted by Otto, arXiv:1705.00526, 2017).", "A measured optical gap includes the effect of vibrations, which usually narrow it, by as much as 1 eV in the widest gaps. The exciton's binding lowers it too, and only some calculations include that. It can lie above a calculated one where the gap is indirect or forbidden, or where it is read from a Tauc plot, which depends on the kind of transition that is assumed.", "Measured: electronic permittivity 3 (along y, axis labelled y in source).", "Measured: electronic permittivity 3.5 (along x)."], "structure": {"cell": {"a": 8.23, "b": 2.947, "c": 4.819}, "sites": [["Cu", "2a", 0, 0, 0], ["Ge", "2f", 0.25, 0.5, 0.4337], ["O", "2e", 0.25, 0, 0.6403], ["O", "4j", 0.0776, 0.5, 0.2222]], "relaxed_in": "r²SCAN+rVV10", "starting_structure": "a calculated one from the Materials Project"}, "ground_state": {"method": "r²SCAN+rVV10", "program": "our DFT code", "energy_above_hull_meV_per_atom": 61, "magnetic_order": "antiferromagnetic"}, "notes_on_the_results": {"notes": ["Every transition is moved up by 1.91 eV, which makes the least direct gap 3.87 eV, as in HSE06. That is also its band gap.", "The transition across r²SCAN+rVV10's least direct gap is forbidden or nearly so: its Kane energy 2|p|²/m is under 0.01 eV. No transition at that point up to 3.0 eV higher has a mean Kane energy of 1 eV. But absorption is strong just above that gap, so the transition across the least direct gap doesn't describe the edge.", "The polarisations' onsets lie close together: their spread, from where one reaches 1 per μm to where all do, is 0.01 eV.", "Up to 11 eV, the mean ε₂, smoothed by 0.1 eV, has peaks of 2.6 at 4.1 eV, 3.5 at 6.6 eV and 2.3 at 8.4 eV.", "The remaining notes are on the crystal's structure and ground state.", "The crystal's relaxation began in space group Pbam with 80 atoms in the primitive cell, and ended within 0.03 Å of the higher symmetry of space group Pmma.", "An estimate puts this formula's other structure higher. It rests on a stored DFT result in VASP's r²SCAN+rVV10, shifted by a fit to the scale of our DFT code's r²SCAN+rVV10. Only the shift depends on a structure that a learned potential relaxed."]}, "run_times": {"this_property": ["Our DFT code, HSE06 single point with band energies (20 atoms, 32 k-points, bands at 3 k-points, spin-polarised): 29 s on 16 vCPUs (AMD EPYC).", "Our DFT code, r²SCAN+rVV10 single point with independent-particle optics (20 atoms, 180 k-points, 90-point k-mesh for the optics, 156 bands, k·p interpolation between the k-points, spin-polarised): 42 s on 16 vCPUs (AMD EPYC).", "Our DFT code, r²SCAN+rVV10 single point with independent-particle optics (20 atoms, 180 k-points, 1 k-point for the optics, 28 empty bands, spin-polarised): 21 s on 16 vCPUs (AMD EPYC).", "Together these used 25 vCPU-minutes."]}}